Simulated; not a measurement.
{"formula": "LaYInAl", "space_group": "F-43m", "property": "optical response and colour of a metal", "method": {"name": "r²SCAN", "program": "dft", "known_error": "In our tests on 21 metals, its reflectance near 633 nm missed the measured one by 4 percentage points in the median, but by 19 to 28 in copper, TiN and AuAl₂, and in an earlier test by 38 in VN."}, "notes": ["The spectrum is that of independent particles, without local fields or spin–orbit coupling. The free electrons' damping isn't calculated, but taken as 0.1 eV. The transitions between bands are smeared by 0.1 eV, and their lifetimes, which would smooth peaks and dips, are left out.", "A reflectance is a flat surface's at normal incidence, and the colour is that of its mirror reflection in daylight. They and ε are means over polarisations. The film is free-standing and has that mean ε, and the sunlight is AM1.5G. The sphere is far smaller than the wavelength, and a value for a range is a mean over photon energy. The dip is the lowest clear local minimum from 390 to 750 nm, and its place is only rough.", "r²SCAN misplaces the f levels of La, so the transitions from or to them are unreliable.", "The lowest plasmon is taken as the first energy at which ε₁ rises through zero with an ε₂ under 2, or under 5 if that zero is sharp. The strongest peak of energy loss can lie far higher. Over 8 eV ε₁ often grazes zero, so the plasmon can be many eV wide, and another zero could have counted. Its energy hasn't been tested against measurement."], "structure": {"cell": {"a": 7.58}, "sites": [["La", "4a", 0, 0, 0], ["Y", "4b", 0.5, 0.5, 0.5], ["In", "4c", 0.25, 0.25, 0.25], ["Al", "4d", 0.75, 0.75, 0.75]], "relaxed_in": "r²SCAN", "starting_structure": "a calculated one from the Alexandria database"}, "values": {"unscreened_plasma_energy_of_free_electrons_eV": 3.61, "lowest_plasmon_eV": 12.39, "interband_onset_eV": null, "reflectance_percent": {"450 nm": 64, "550 nm": 61, "633 nm": 61, "650 nm": 61}, "permittivity_at_633_nm": {"ε1": -5.0, "ε2": 26}, "dip_in_reflectance": {"wavelength_nm": 480, "reflectance_percent": 60}, "interband_ε2": {"0.5 eV": 7.6, "0.75 eV": 23, "1 eV": 30, "1.25 eV": 47, "1.5 eV": 42, "2 eV": 25, "3 eV": 9.9, "5 eV": 4.6}, "plasmonic_quality_−ε1/ε2_at_633_nm": 0.19, "colour_CIELAB": {"L*": 82, "a*": 2, "b*": -2, "C*": 2}, "sunlight_absorbed_by_an_opaque_piece_percent": 39, "daylight_through_a_10_nm_film_percent": 19, "absorption_of_a_small_sphere_in_water_um2_per_um3": {"400 to 700 nm": 14, "700 to 1350 nm": 3.2}, "mean_interband_ε2_from_800_to_2500_nm": 32}, "ground_state": {"method": "r²SCAN", "program": "dft", "energy_above_hull_meV_per_atom": 86, "magnetic_order": "none"}, "notes_on_the_results": {"notes": ["The mean ε₁ first rises through zero at 0.52 eV, but with an ε₂ of 18 that is too damped to count as a plasmon. The lowest zero that is sharp, or has little loss, is the plasmon at 12.39 eV.", "Up to 8 eV, the mean ε₂ of the transitions between bands has local peaks of 53 at 1.4 eV and 8.4 at 6.0 eV. It is already over 1 at 0.3 eV, the lowest energy that is looked at, so no onset is given. A clear window, in which it stays under 1 just above the plasmon, is looked for only where the plasmon lies under 5 eV.", "Between 0.5 and 5 eV, a small sphere of it in water absorbs with its most prominent peak at 4.57 eV, where its cross-section for each volume is 110 μm² per μm³ and ε is −2.6 + 4.2i. The sphere's plasmon needs ε₁ near −3.5 and a small ε₂."]}, "run_times": {"this_property": ["r²SCAN single point with independent-particle optics (4 atoms, 8×8×8 k-mesh, 68 bands, k·p interpolation between the k-points): 30 s on 4 vCPUs (Intel Xeon)."]}}